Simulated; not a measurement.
{"formula": "GeS", "space_group": "Pnma", "property": "relaxed structure and ground state", "method": {"name": "BLYP", "program": "dft", "in_general": "The crystal is relaxed with density functional theory in a plane-wave PAW code, using BLYP, a GGA functional, with spin. DFT starts from a learned potential's guess (PET-MAD or PET-OMat) where that lies near the starting structure, and from the starting structure too where the guess goes far. A few collinear magnetic orders are tried wherever a moment survives, and the relaxation keeps the starting symmetry unless such an order lowers it. All this is at 0 K, for perfectly ordered crystals, without zero-point energy, spin–orbit coupling, a Hubbard U or long-range dispersion forces."}, "caution": "Some of these results are doubtful; see the notes after them.", "values": {"volume_Å3_per_atom": 51.0, "density_g_per_cm3": 1.7, "formation_energy_eV_per_atom": -0.304, "band_gap_eV": 1.98, "least_direct_gap_eV": 1.98, "magnetic_order": "none"}, "structure": {"cell": {"a": 22.177, "b": 3.679, "c": 5.001}, "sites": [["Ge", "4c", 0.1906, 0.25, 0.1889], ["S", "4c", 0.2958, 0.25, 1.0143]], "relaxed_in": "BLYP", "starting_structure": "a measured one from the Crystallography Open Database", "before_relaxation": {"space_group": "Pnma", "cell": {"a": 10.47, "b": 3.641, "c": 4.297}, "sites": [["Ge", "4c", 0.122, 0.25, 0.127], ["S", "4c", 0.3491, 0.25, 0.9989]]}}, "measured": ["The calculation began from the structure of COD 2107064 (Bissert and Hesse, Acta Crystallographica B 34, 1322, 1978)."], "notes_on_the_results": {"notes": ["Relaxed GeS: space group Pnma, 8 atoms in the primitive cell, 51.00 Å³ per atom, 1.70 g/cm³", "Neighbours: Ge has 3 S (2 at 2.47 and 1 at 2.49 Å) [GeS₃ trigonal pyramid]. S has 3 Ge (2 at 2.47 and 1 at 2.49 Å). The shortest Ge–Ge distance is 3.68 Å.", "The strongest bonds, judged by their lengths, form layers.", "DFT ends in this structure from a learned potential's guess, which lay near the starting structure.", "Formation energy: −0.304 eV per atom, from Ge (space group Fd-3m) and orthorhombic S₈ (space group Fddd).", "Magnetism: no moments survive from a start with parallel spins.", "Band gap (BLYP): 1.98 eV, direct, at Γ."], "on_the_method": {"caveats": ["Its layers, chains or molecules are all but unbound in this functional, so its volume probably depends on where the relaxation stopped."]}}, "run_times": {"this_calculation": ["BLYP single point (8 atoms, 60 k-points, spin-polarised): 5 s on 4 vCPUs (Intel Xeon).", "BLYP relaxation, unconverged (8 atoms, 60 k-points, 30 steps): 65 s on 4 vCPUs (Intel Xeon).", "BLYP relaxation, 3 runs (8 atoms): from 8 s (30 k-points, 2 steps) to 4.8 min (100 k-points, 26 steps) on 4 vCPUs (Intel Xeon), summing to 6.5 min.", "BLYP single point with band energies, 3 runs (8 atoms, 24 k-points, cell with vacuum): from 5 s (bands at 19 k-points) to 11 s (bands at 7 k-points) on 4 vCPUs (Intel Xeon), summing to 25 s.", "Together these used 32 vCPU-minutes."]}}